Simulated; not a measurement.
{"formula": "SnGe3Se4", "space_group": "Pmn2_1", "property": "Bader charges", "method": {"name": "r²SCAN+rVV10, with Bader's analysis of the density", "program": "our DFT code", "known_error": "In our tests on over 100 crystals, our DFT code's and VASP's mean charges of an element differed by 0.01 e in the median, and by about 0.3 e at most, in perchlorates, where our DFT code's match a calculation with all the electrons."}, "notes": ["Sites are numbered by element in the order of the structure's list, and are given only where an element's atoms differ by 0.05 e or more.", "A Bader charge is not an oxidation state: in a salt it's usually smaller, and in an alloy it also counts how the atoms share the space.", "Our own script averages the atoms' charges, and gives any maximum of the density on a bond between two like atoms of a non-metal or metalloid to those atoms.", "The values leave out spin–orbit coupling."], "caution": "The crystal's structure or ground state is in some doubt; see the notes after the results.", "values": {"mean_charges_e": {"Sn": 0.89, "Ge": 0.67, "Se": -0.73}, "charges_of_unlike_sites_e": {"Se1": -0.77, "Se2": -0.7, "Se3": -0.73}, "mean_basin_volumes_Å3": {"Sn": 30.9, "Ge": 25.6, "Se": 33.1}}, "structure": {"cell": {"a": 7.354, "b": 11.109, "c": 5.952}, "sites": [["Sn", "2a", 0, 0.1542, 0], ["Ge", "2a", 0, 0.8241, 0.4824], ["Ge", "4b", 0.2533, 0.6633, 0.9814], ["Se", "2a", 0, 0.1781, 0.5247], ["Se", "2a", 0, 0.8154, 0.0408], ["Se", "4b", 0.2454, 0.67, 0.5398]], "relaxed_in": "r²SCAN+rVV10", "starting_structure": "a calculated one from the Alexandria database"}, "ground_state": {"method": "r²SCAN+rVV10", "program": "our DFT code", "energy_above_hull_meV_per_atom": 136, "magnetic_order": "none"}, "notes_on_the_results": {"notes": ["The remaining notes are on the crystal's structure and ground state.", "In r²SCAN+rVV10, a gap as narrow as this crystal's is often half the real one, or less."]}, "run_times": {"this_property": ["Our DFT code, r²SCAN+rVV10 single point with Bader charges (16 atoms, 80 k-points): 34 s on 16 vCPUs (Intel Xeon)."]}}